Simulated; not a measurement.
{"formula": "AgMg2GaS4", "space_group": "I-42m", "property": "point defect", "of": {"defect": "interstitial H"}, "method": {"name": "HSE06 supercell at one k-point, with the atoms held where r²SCAN left them after a search in PBEsol, and corrected for its size", "program": "VASP 6.6.1, with our DFT code for the band gap and the permittivities, and pydefect 0.10.1 for the correction", "known_error": "Hydrogen's levels were 0.09 eV from measured ones on average in eight semiconductors, though in wide gaps it came out deep where a shallow state is also seen."}, "notes": ["Charges from +1 to −1 were calculated, in a supercell of 48 atoms whose images lie 10.5 Å apart. There, at one mean-value k-point, away from Γ, VASP relaxed eleven defect structures with PBEsol, and then, with r²SCAN, the best at each charge that the defect held. A relaxation stops, often at its first step in the second functional, once it is predicted to gain under 4 meV more in the first or 8 meV in the second, and that gain is counted. One that runs out of steps may have up to 50 meV left. The size correction (after Kumagai and Oba) uses a static permittivity of 7.3.", "Only its likeliest places were calculated, so a lower one may have been missed. Only the nearest neighbours are listed, so longer bonds may be left out.", "The remaining notes are on the crystal's structure and ground state.", "r²SCAN puts Cu's and Ag's filled d levels too high, so such a compound's gap is typically 0.6 to 1.1 eV too narrow, and can close."], "caution": "Some of these results are doubtful; see the notes after them.", "values": {"host_band_gap_eV": 3.27, "stable_charges": [1, -1], "transition_levels": [{"charges": "+1/-1", "above_valence_band_eV": 2.22, "below_conduction_band_eV": 1.05}]}, "structure": {"cell": {"a": 5.737, "c": 10.749}, "sites": [["Ag", "2a", 0, 0, 0], ["Mg", "4d", 0, 0.5, 0.25], ["Ga", "2b", 0, 0, 0.5], ["S", "8i", 0.2285, 0.2285, 0.3763]], "relaxed_in": "r²SCAN", "starting_structure": "a calculated one from the Alexandria database"}, "ground_state": {"method": "r²SCAN", "program": "our DFT code", "energy_above_hull_meV_per_atom": 12, "magnetic_order": "none"}, "notes_on_the_results": {"notes": ["VASP then ran HSE06 on four of the defect's structures and on the perfect cell, with the atoms held. Those are the states that were stable in r²SCAN or might become so, and the hybrid hasn't tested any other charge. The valence-band top is the perfect cell's highest level, moved by r²SCAN's step from its k-point to the true top, and the gap of 3.3 eV is HSE06's by our DFT code.", "As the Fermi level rises through the gap, the defect's charge goes from +1 to −1. (+1/−1) lies 2.22 eV above the valence-band top and 1.05 eV below the conduction-band bottom. It takes more than one electron at once (negative U), and there the charge 0 lies 0.51 eV higher.", "Counting from the valence-band top, the study from r²SCAN's energies, in the same gap, has (+1/−1) at 2.17 eV.", "At a charge of +1, it has 1 S at 1.40 Å. At a charge of −1, it has 1 Ga at 1.80 Å and 2 Mg at 2.11 to 2.14 Å.", "HSE06 often makes so wide a gap too narrow, by a few tenths of an eV or, in the widest, by over 2 eV, so levels may lie further from one edge or both than is given, and one just inside the true gap may be missed."]}, "run_times": {"this_property": ["Our DFT code, r²SCAN single point (8 atoms, 75 k-points): 8 s on 4 vCPUs (Intel Xeon Platinum 8488C).", "Our DFT code, HSE06 single point with band energies (8 atoms, 75 k-points, bands at 1 k-point): 30 s on 16 vCPUs (AMD EPYC).", "Our DFT code, r²SCAN single point with band energies (8 atoms, 5×5×5 k-mesh, bands at 4 k-points): 5 s on 4 vCPUs (Intel Xeon 6975P-C).", "Our DFT code, r²SCAN DFPT Γ-point phonons, permittivity and Born charges with their ground state (8 atoms, 5×5×5 k-mesh, further k-points of its own for the field's response): 43 s on 4 vCPUs (AMD EPYC 9R45).", "pydefect, finite-size charge corrections, 19 runs: 2 to 3 s each on 4 vCPUs, summing to 45 s.", "Its runs, timed or not, include those on the perfect crystal, and the semilocal search for the defect's structures."]}}